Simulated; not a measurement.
{"formula": "CsRbTlBi", "space_group": "Imm2", "property": "electric field gradients and quadrupole couplings", "method": {"name": "r²SCAN+rVV10", "program": "dft", "known_error": "In our tests on 74 crystals, 83 quadrupole couplings of various elements lay typically 10% from the measured ones, and within 25% four times in five, though small ones can be far off."}, "notes": ["The gradients are for atoms at rest. Vzz is the tensor's principal value of largest size. A coupling is the size of eQVzz/h, for the isotope's tabulated quadrupole moment Q (Stone, IAEA, INDC(NDS)-0833, 2021, and for Bi arXiv:2503.19488). The gradients are calculated with harder PAW data than usual, which can change the gradients at elements other than Bi by about a tenth.", "Spin–orbit coupling is left out, which can move the gradients at and beside Tl and Bi. In our tests it moved some heavy elements' by next to nothing, and Bi's in Bi₂Se₃ by over half."], "caution": "Some of these results are doubtful; see the notes after them.", "values": {"sites": {"Cs": {"Vzz_1e21_V_per_m2": 7.71, "asymmetry": 0.32, "isotope": "133Cs", "quadrupole_coupling_size_MHz": 0.639, "highest_NQR_line_MHz": 0.136}, "Rb": {"Vzz_1e21_V_per_m2": -1.19, "asymmetry": 0.2, "isotope": "87Rb", "quadrupole_coupling_size_MHz": 3.84, "highest_NQR_line_MHz": 1.93}, "Tl": {"Vzz_1e21_V_per_m2": 52.2, "asymmetry": 0.03}, "Bi": {"Vzz_1e21_V_per_m2": 5.96, "asymmetry": 0.32, "Vzz_axis": "along c", "isotope": "209Bi", "quadrupole_coupling_size_MHz": 60.9, "highest_NQR_line_MHz": 10.1}}}, "structure": {"cell": {"a": 4.789, "b": 6.261, "c": 11.559}, "sites": [["Cs", "2a", 0, 0, 0], ["Rb", "2b", 0, 0.5, 0.1908], ["Tl", "2b", 0, 0.5, 0.762], ["Bi", "2a", 0, 0, 0.4283]], "relaxed_in": "r²SCAN+rVV10", "starting_structure": "a calculated one from the Alexandria database"}, "ground_state": {"method": "r²SCAN+rVV10", "program": "dft", "energy_above_hull_meV_per_atom": 12, "magnetic_order": "none"}, "notes_on_the_results": {"notes": ["By Löwdin's projections, Bi's p orbital along the axis of Vzz holds 1.26 electrons, and the two across it 1.23 each on average. These counts move charge from anions to cations, so they compare only between sites with like neighbours, and to about 0.03 electron. In our tests an imbalance of under 0.2 electron followed the gradient poorly.", "At Cs, Rb and Tl, a coarser mesh of k-points may change the gradient by up to a quarter, or by 0.04 × 10²¹ V/m² where it is small.", "The remaining notes are on the crystal's structure and ground state.", "The ground state's bands, in r²SCAN+rVV10, touch or overlap only slightly, and that functional can close a real gap.", "Spin–orbit coupling takes the ground state's density of states at the Fermi level from 0.14 to 0.34 per eV per atom."]}, "run_times": {"this_property": ["r²SCAN+rVV10 single point with electric field gradients, 2 runs (4 atoms, 800 eV cutoff): 79 s (2,352 k-points) and 3.4 min (6,000 k-points) on 16 vCPUs (Intel Xeon).", "r²SCAN+rVV10 single point (4 atoms, 1,176 k-points): 17 s on 16 vCPUs (Intel Xeon).", "Together these used 80 vCPU-minutes."]}}